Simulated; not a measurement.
{"formula": "Rb5PTe", "space_group": "P4/mmm", "property": "electric field gradients and quadrupole couplings", "method": {"name": "r²SCAN+rVV10", "program": "dft", "known_error": "In our tests on 74 crystals, 83 quadrupole couplings of various elements lay typically 10% from the measured ones, and within 25% four times in five, though small ones can be far off."}, "notes": ["The gradients are for atoms at rest. Vzz is the tensor's principal value of largest size. A coupling is the size of eQVzz/h, for the isotope's tabulated quadrupole moment Q (Stone, IAEA, INDC(NDS)-0833, 2021). A site's number counts its element's sites in the structure's order.", "Spin–orbit coupling is left out, which can move the gradients at and beside Te. In our tests it moved some heavy elements' by next to nothing, and Bi's in Bi₂Se₃ by over half."], "caution": "The crystal's structure or ground state is in some doubt; see the notes after the results.", "values": {"sites": {"Rb1": {"Vzz_1e21_V_per_m2": 2.26, "asymmetry": 0.0, "Vzz_axis": "along c", "isotope": "87Rb", "quadrupole_coupling_size_MHz": 7.29, "highest_NQR_line_MHz": 3.65}, "Rb2": {"Vzz_1e21_V_per_m2": -4.49, "asymmetry": 0.51, "Vzz_axis": "at right angles to c", "isotope": "87Rb", "quadrupole_coupling_size_MHz": 14.5, "highest_NQR_line_MHz": 7.56}, "P": {"Vzz_1e21_V_per_m2": 1.82, "asymmetry": 0.0}, "Te": {"Vzz_1e21_V_per_m2": -4.26, "asymmetry": 0.0}}}, "structure": {"cell": {"a": 5.719, "c": 8.826}, "sites": [["Rb", "1a", 0, 0, 0], ["Rb", "4i", 0, 0.5, 0.295], ["P", "1b", 0, 0, 0.5], ["Te", "1c", 0.5, 0.5, 0]], "relaxed_in": "r²SCAN+rVV10", "starting_structure": "a guess, made by putting other elements into another crystal's structure, and relaxing or resizing it with learned potentials"}, "ground_state": {"method": "r²SCAN+rVV10", "program": "dft", "energy_above_hull_meV_per_atom": 0, "magnetic_order": "none"}, "notes_on_the_results": {"notes": ["The remaining notes are on the crystal's structure and ground state.", "In r²SCAN+rVV10, a gap as narrow as this crystal's is often half the real one, or less."]}, "run_times": {"this_property": ["r²SCAN+rVV10 single point with electric field gradients (7 atoms, 150 k-points): 13 s on 4 vCPUs (Intel Xeon)."]}}